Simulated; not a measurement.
{"formula": "ScTi5", "space_group": "P-62m", "property": "orbital make-up of the electronic states", "method": {"name": "r²SCAN, with Löwdin's projections of the states", "program": "our DFT code", "known_error": "In our tests on 61 crystals, our DFT code and VASP agreed within 0.05 eV on a centre and 1 point on a share nine times in ten, but another choice of orbitals often changes a share by 10 to 60% of itself, and typically moves a centre by 0.1 eV, or by 0.3 for an early metal's d and 0.7 for a metal's p."}, "notes": ["Our DFT code projects the states on free atoms' orbitals, made orthogonal by Löwdin's method, and our own script averages over energy, so counts and shares are approximate.", "A shell's centre is the mean energy of the middle 80% of its filled states, over all its element's atoms, and its marks are the means around their 10% and 90% points. Its count includes its share of the bonds, so a formally empty shell has one too.", "Energies are from the Fermi level, and states are counted down to −17 eV. A shell may have gaps between its marks, so its centre is a mean and needn't be a level. Weight in a distant band can pull a mark far out, and the centre too.", "Densities of states are of both spins, and are converged to about 5%, except beside narrow peaks and in dips. Those at the Fermi level are averaged over about 0.1 eV, so beside a steep edge they take in its tail.", "The rest of the states lies in shells that aren't named, such as most elements' outer s, or in no orbital, as between the atoms. Most metals' empty p shells aren't projected on, so their neighbours' counts and shares take in part of that weight.", "The d shell of Sc is wide enough to take in part of the neighbours' states, so its weight in the filled states and at the Fermi level can be too high."], "caution": "The crystal's structure or ground state is in some doubt; see the notes after the results.", "values": {"filled_shells": {"Sc 3d": {"electrons_per_atom": 2.0, "centre_eV": -1.3, "lower_mark_eV": -2.6, "upper_mark_eV": -0.4}, "Ti 3d": {"electrons_per_atom": 2.9, "centre_eV": -1.17, "lower_mark_eV": -2.3, "upper_mark_eV": -0.3}}, "states_at_the_fermi_level_per_eV_per_atom": 0.8, "mean_states_per_eV_per_atom_in_ranges_from_the_fermi_level": {"−1.5 to 0 eV": 1.36, "−0.3 to 0 eV": 0.92, "0 to 0.3 eV": 0.81, "0 to 1.5 eV": 1.7}, "shares_at_the_fermi_level_percent": {"Ti 3d": 83, "Sc 3d": 7, "the rest": 10}, "states_at_the_fermi_level_per_eV_per_atom_of_its_element": {"Sc 3d": 0.34, "Ti 3d": 0.79}}, "structure": {"cell": {"a": 5.202, "c": 4.684}, "sites": [["Sc", "1a", 0, 0, 0], ["Ti", "2c", "1/3", "2/3", 0], ["Ti", "3g", 0.3516, 0, 0.5]], "relaxed_in": "r²SCAN", "starting_structure": "a calculated one from the Open Quantum Materials Database"}, "ground_state": {"method": "r²SCAN", "program": "our DFT code", "energy_above_hull_meV_per_atom": 49, "magnetic_order": "antiferromagnetic", "kind_of_order_is_decided_in_this_method": false}, "notes_on_the_results": {"notes": ["Within 1.5 eV of the Fermi level the density of states, per eV and atom and averaged over about 0.1 eV, is highest (2.48) at +1.30 eV. Within 1.5 eV of the Fermi level it is lowest (0.73) at +0.10 eV.", "The remaining notes are on the crystal's structure and ground state.", "The magnetic order is undecided, since the lowest states are too close to rank with confidence. DFT often gives a metal weak moments that the real one lacks, so this one's may not be real."]}, "run_times": {"this_property": ["Our DFT code, r²SCAN single point with density of states (6 atoms, 8×8×8 k-mesh, 3,150-point k-mesh for the density of states, spin-polarised): 54 s on 16 vCPUs (AMD EPYC)."]}}